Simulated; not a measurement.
{"formula": "DyCuSn", "space_group": "P6_3/mmc", "property": "optical response and colour of a metal", "method": {"name": "r²SCAN", "program": "our DFT code", "known_error": "In our tests on 21 metals, its reflectance near 633 nm missed the measured one by 4 percentage points in the median, but by 19 to 28 in copper, TiN and AuAl₂, and in an earlier test by 38 in VN."}, "notes": ["The spectrum is that of independent particles, without local fields or spin–orbit coupling. The free electrons' damping isn't calculated, but taken as 0.1 eV. The transitions between bands are smeared by 0.1 eV, and their lifetimes, which would smooth peaks and dips, are left out.", "A reflectance is a flat surface's at normal incidence, and the colour is that of its mirror reflection in daylight. They and ε are means over polarisations. The film is free-standing and has that mean ε, and the sunlight is AM1.5G. The sphere is far smaller than the wavelength, and a value for a range is a mean over photon energy. The dip is the lowest clear local minimum from 390 to 750 nm, and its place is only rough.", "r²SCAN puts the filled d bands of Cu too high, so any transitions from them begin too low, in a true metal by some tenths of an eV. The 4f electrons of Dy are held in the core, so every transition from or to them is missing.", "The lowest plasmon is taken as the first energy at which ε₁ rises through zero with an ε₂ under 2, or under 5 if that zero is sharp. The strongest peak of energy loss can lie far higher. Over 8 eV ε₁ often grazes zero, so the plasmon can be many eV wide, and another zero could have counted. Its energy hasn't been tested against measurement.", "The remaining notes are on the crystal's structure and ground state.", "A real form can lie above another if it is made at high pressure or temperature. DFT can also misrank two forms, as r²SCAN puts rutile above anatase, and hcp Co above bcc.", "Dy is calculated as trivalent, with its 4f electrons held in the core, so their moment and levels are left out. Its PAW file is pslibrary's, regenerated with an added f projector that was set by agreement with VASP.", "The ground state's values with spin–orbit coupling are our DFT code's without it, plus the changes that VASP finds in r²SCAN, since our DFT code can't add it with our PAW files that hold 4f electrons in the core."], "structure": {"cell": {"a": 4.466, "c": 7.507}, "sites": [["Dy", "2a", 0, 0, 0], ["Cu", "2c", "1/3", "2/3", 0.25], ["Sn", "2d", "1/3", "2/3", 0.75]], "relaxed_in": "r²SCAN", "starting_structure": "a calculated one from the Materials Project"}, "values": {"unscreened_plasma_energy_of_free_electrons_eV": 3.19, "least_unscreened_plasma_energy_over_polarisations_eV": 2.22, "polarisation_of_plasmon_and_onset": "across c", "lowest_plasmon_eV": 13.98, "interband_onset_eV": null, "reflectance_percent": {"450 nm": 33, "550 nm": 46, "633 nm": 60, "650 nm": 62}, "permittivity_at_633_nm": {"ε1": -5.6, "ε2": 15}, "dip_in_reflectance": {"wavelength_nm": 440, "reflectance_percent": 33}, "interband_ε2": {"0.5 eV": 11, "0.75 eV": 25, "1 eV": 49, "1.25 eV": 26, "1.5 eV": 23, "2 eV": 14, "3 eV": 9.1, "5 eV": 9.8}, "plasmonic_quality_−ε1/ε2_at_633_nm": 0.37, "colour_CIELAB": {"L*": 74, "a*": 6, "b*": 15, "C*": 17}, "sunlight_absorbed_by_an_opaque_piece_percent": 47, "daylight_through_a_10_nm_film_percent": 38, "width_of_hyperbolic_range_eV": 0.18, "absorption_of_a_small_sphere_in_water_um2_per_um3": {"400 to 700 nm": 20, "700 to 1350 nm": 4.6}, "mean_interband_ε2_from_800_to_2500_nm": 29}, "ground_state": {"method": "r²SCAN", "program": "our DFT code", "energy_above_hull_meV_per_atom": 52, "magnetic_order_without_4f_moments": "none"}, "notes_on_the_results": {"notes": ["The free electrons' plasma energy is 3.19 eV (3.6 across c and 2.2 along c). The plasmon is given for light polarised across c, where the crystal conducts best. That polarisation's ε₁ first rises through zero at 0.66 eV, but with an ε₂ of 14 that is too damped to count as a plasmon. The lowest zero that is sharp, or has little loss, is the plasmon at 13.98 eV.", "Up to 8 eV, the mean ε₂ of the transitions between bands has local peaks of 53 at 1.0 eV and 12 at 4.4 eV. For light polarised across c, the ε₂ of the transitions between bands is already over 1 at 0.3 eV, the lowest energy that is looked at, so no onset is given. A clear window, in which it stays under 1 just above the plasmon, is looked for only where the plasmon lies under 5 eV.", "At 633 nm, depending on the polarisation, it reflects 57% across c and 67% along c, a contrast of 10 points.", "Between 0.5 and 5 eV, a small sphere of it in water absorbs with its most prominent peak at 2.44 eV, where its cross-section for each volume is 25 μm² per μm³ and ε is −0.56 + 7.4i for the polarisation that absorbs most. By 5 eV that cross-section has risen further, to 52. The sphere's plasmon needs ε₁ near −3.5 and a small ε₂.", "From 0.37 eV to 0.55 eV the crystal is hyperbolic: ε₁ is negative for one polarisation and positive for another, and in both larger in size than ε₂. The loss matters least at 0.43 eV, where ε is −46 + 27i across c and 32 + 19i along c. Its lower end is set by the positive ε₁, and just beyond it ε is 20 + 23i along c. Its upper end is set by the negative ε₁, and just beyond it ε is −15 + 16i across c.", "The remaining notes are on the crystal's structure and ground state.", "The crystal lies 52 meV per atom above another structure of this formula, one from the Materials Project in space group P6_3mc."]}, "run_times": {"this_property": ["Our DFT code, r²SCAN single point with independent-particle optics (6 atoms, 600 k-points, 48 empty bands, k·p interpolation between the k-points): 7.9 min on 4 vCPUs (AMD EPYC)."]}}